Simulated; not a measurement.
{"formula": "C12H10O2", "space_group": "P-1", "property": "relaxed structure and formation energy", "method": {"name": "r²SCAN+rVV10", "program": "dft", "known_error": "On molecular and organic crystals with hydrogen in our tests, none with a Hubbard U, it put 14 formation energies 0.1 eV per atom below their measured enthalpies, and made volumes 5% too small, on average. Its competing phases and elements may have used any of our builds. Put on one zero, their energies agreed within 0.13 meV per atom in nine of ten, but about one magnetic run in fifty ended in another state."}, "notes": ["The hull is built from a list of measured and predicted phases of these elements, in the same method. Most of those were relaxed by a learned potential and then loosely by DFT, which in a few left the potential's cell as it was.", "The formation energy leaves out zero-point energy, which matters with so much hydrogen.", "The cohesive energy is relative to free atoms, and not to free molecules.", "An organic compound can lie far above the hull and still keep, since its bonds change only over high barriers.", "The groups are judged by their atoms' distances, and leave out bonds to metals.", "A label such as C1 counts that element's sites, in the structure's order.", "The formation energy is relative to graphite, H₂ molecules and O₂ molecules.", "Our list of phases has no other structure of this formula, so none was compared.", "In a crystal of molecules, the gap in r²SCAN+rVV10 was typically 35 to 45% narrower than by G₀W₀ in our tests."], "values": {"formation_energy_eV_per_atom": -0.158, "energy_above_hull_meV_per_atom": 189, "cohesive_energy_eV_per_atom": 5.22, "band_gap_eV": 3.26, "gap_is_direct": false, "least_direct_gap_eV": 3.27, "density_g_per_cm3": 1.51, "volume_Å3_per_atom": 8.55, "magnetic_order": "none", "covalent_groups_of_non_metals_per_formula_unit": {"C12H10O2": 1}, "dimensions_of_bonding": 0, "is_polar": false, "nearest_neighbours_Å": {"C–H": 1.08, "C–O": 1.23, "C–C": 1.35}, "neighbours": {"C1, C5, C11 and C12": "1 H at 1.08 to 1.09 Å and 2 C at 1.39 to 1.40 Å (C–C–C 119 to 121°)", "C2 and C6": "3 C at 1.35 to 1.51 Å", "C3 and C7": "1 O at 1.34 to 1.40 Å and 2 C at 1.35 to 1.49 Å", "C4, C8 and C9": "2 H at 1.09 to 1.10 Å (105 to 108° apart) and 2 C at 1.49 to 1.53 Å (C–C–C 102 to 109°)", "C10": "1 O at 1.23 Å and 2 C at 1.45 and 1.52 Å", "H1, H2, H3, H4, H5, H6, H7, H8, H9 and H10": "1 C at 1.08 to 1.10 Å", "O1": "2 C at 1.34 and 1.40 Å (117° apart)", "O2": "1 C at 1.23 Å"}, "lowest_mixture_of_other_formulas": [{"formula": "C", "share_of_atoms": 0.438}, {"formula": "CH4", "space_group": "I-43m", "share_of_atoms": 0.312, "formation_energy_eV_per_atom": -0.258, "structure_is_from": "the Materials Project"}, {"formula": "H2O", "space_group": "R-3", "share_of_atoms": 0.25, "formation_energy_eV_per_atom": -1.067, "structure_is_from": "the Materials Project"}], "energy_above_that_mixture_meV_per_atom": 189}, "measured": ["Measured at 298 K: a = 6.589 Å, b = 7.550 Å, c = 9.691 Å, α = 97.61°, β = 103.78° and γ = 106.00° (Ramachary et al., Organic & Biomolecular Chemistry, 2008; COD 7151027). The relaxed volume is 6.7% smaller. In the measured cell, the relaxed fractional coordinates put every atom but H within 0.12 Å of its measured place, and every H within 0.29 Å. A measured place of H is often rough, above all where it was found with X-rays, which hardly see H and put it too near the atom that it is bonded to.", "Measured: volume 9.57 Å³/atom (100 K, diffraction).", "Measured: volume 9.16 Å³/atom (298 K, diffraction)."], "structure": {"cell": {"a": 6.522, "b": 7.251, "c": 9.47, "alpha": 95.62, "beta": 104, "gamma": 106.39}, "sites": [["C", "2i", 0.0239, 0.1024, 0.2353], ["C", "2i", 0.019, 0.1838, 0.3739], ["C", "2i", 0.0308, 0.6811, 0.3588], ["C", "2i", 0.0481, 0.6117, 0.2105], ["C", "2i", 0.1681, 0.0208, 0.8684], ["C", "2i", 0.176, 0.3769, 0.6238], ["C", "2i", 0.1873, 0.8635, 0.5969], ["C", "2i", 0.1928, 0.5124, 0.8708], ["C", "2i", 0.2284, 0.3179, 0.4854], ["C", "2i", 0.3267, 0.4961, 0.7615], ["C", "2i", 0.3712, 0.0647, 0.8353], ["C", "2i", 0.3814, 0.9847, 0.6992], ["H", "2i", 0.1085, 0.7369, 0.1586], ["H", "2i", 0.1677, 0.5307, 0.2181], ["H", "2i", 0.1832, 0.1409, 0.2106], ["H", "2i", 0.1615, 0.0854, 0.9747], ["H", "2i", 0.2072, 0.666, 0.8997], ["H", "2i", 0.2635, 0.4641, 0.972], ["H", "2i", 0.3015, 0.4446, 0.4389], ["H", "2i", 0.3561, 0.2447, 0.5078], ["H", "2i", 0.4641, 0.9837, 0.3311], ["H", "2i", 0.5205, 0.1619, 0.9153], ["O", "2i", 0.215, 0.7945, 0.4622], ["O", "2i", 0.4712, 0.4269, 0.212]], "relaxed_in": "r²SCAN+rVV10", "before_relaxation": {"source": "a measured one from the Crystallography Open Database", "space_group": "P-1", "cell": {"a": 6.589, "b": 7.55, "c": 9.691, "alpha": 97.61, "beta": 103.78, "gamma": 106}, "sites": [["C", "2i", 0.0174, 0.1102, 0.2393], ["C", "2i", 0.0174, 0.1873, 0.3777], ["C", "2i", 0.0235, 0.6818, 0.3561], ["C", "2i", 0.0389, 0.613, 0.2096], ["C", "2i", 0.1717, 0.0091, 0.8617], ["C", "2i", 0.1763, 0.3752, 0.6255], ["C", "2i", 0.1838, 0.8617, 0.5921], ["C", "2i", 0.1981, 0.5085, 0.8697], ["C", "2i", 0.2248, 0.318, 0.488], ["C", "2i", 0.3273, 0.4934, 0.7614], ["C", "2i", 0.3679, 0.0544, 0.8275], ["C", "2i", 0.375, 0.9806, 0.6926], ["H", "2i", 0.0874, 0.7167, 0.1631], ["H", "2i", 0.1387, 0.5391, 0.2141], ["H", "2i", 0.1488, 0.1401, 0.2145], ["H", "2i", 0.1669, 0.0592, 0.9534], ["H", "2i", 0.2061, 0.6384, 0.9006], ["H", "2i", 0.2557, 0.4626, 0.9547], ["H", "2i", 0.2828, 0.4287, 0.4511], ["H", "2i", 0.3353, 0.2548, 0.5056], ["H", "2i", 0.4926, 0.9898, 0.331], ["H", "2i", 0.4957, 0.1352, 0.896], ["O", "2i", 0.2085, 0.7959, 0.4575], ["O", "2i", 0.4752, 0.4315, 0.2138]]}}, "notes_on_the_results": {"notes": ["DFT reaches this structure both by itself and after a learned potential has taken the relaxation's first steps. No distortion of lower symmetry was looked for, except any that an order of spins or orbitals brings, so the crystal may be unstable against one.", "Its volume ends 7% smaller than in the measured structure from which it began. The calculation leaves out thermal and zero-point expansion.", "The strongest bonds, judged by their lengths, form separate C₁₂H₁₀O₂ groups, and the shortest contact between those is H–H at 2.14 Å. Between atoms other than H it is C–O at 3.26 Å.", "No moments survive from a start with parallel spins.", "The band gap is indirect, from a point near k = (0.03, −0.39, 0.14) to a point near k = (−0.08, 0.3, 0.18). At their nearest, the two edges' k-points lie 0.22 Å⁻¹ apart. The least direct gap lies at the zone-boundary point k = (0, 0.5, 0). Here k is in the reciprocal axes of the conventional cell."]}, "run_times": {"relaxation_and_ground_state": ["The learned potential PET-MAD, first guess at the structure, which DFT may not use (48 atoms): 26 s on 4 vCPUs (Intel Xeon).", "r²SCAN+rVV10 single point, 2 runs (48 atoms, 24 k-points, spin-polarised): 11 to 12 s each on 16 vCPUs (AMD EPYC).", "r²SCAN+rVV10 relaxation, 5 runs (48 atoms): from 12 s (18 k-points, 8 steps) to 21 s (24 k-points, 13 steps) on 16 vCPUs, summing to 77 s.", "r²SCAN+rVV10 single point with band energies, 3 runs (48 atoms, 24 k-points): from 8 s (bands at 30 k-points) to 18 s (bands at 117 k-points) on 16 vCPUs, summing to 38 s.", "Together these used 39 vCPU-minutes."]}}